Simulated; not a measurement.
{"material": "amorphous SiO₂/largely crystalline HfO₂ with an oxide layer of 50% Nd and 50% Sc", "family": "dipole layers between amorphous silica and largely crystalline hafnia", "design": {"dopant": "Sc", "codopant": "Nd", "share": 50}, "added_cations_1e14_per_cm2": {"Nd": 3.63, "Sc": 3.63}, "method": "Learned potentials made this structure. NEP89 quenched the two films, and PET-MAD relaxed them, and then, with every mass set to 25 u, melted the middle of the stack at 5000 K, held it at 3200 K for 4.5 ps, cooled it to 1400 K in 9 ps and then to 100 K, and relaxed it. r²SCAN in our DFT code at 500 eV (PAW, Γ point, dipole correction) then relaxed it for up to 12 steps, towards 0.12 eV/Å. Atoms tagged 0 stayed where the potentials put them, and those tagged 2 moved as one body. The undoped stacks' and crystalline oxides' values were calculated beforehand in our DFT code, with the same PAW files. A threshold shift is the vacuum step of a blank, which is the same stack with a layer of HfO₂, less this stack's. The learned potential is poor for open 4f shells, so it melted La in place of Nd, and only the DFT relaxation tells the two apart. There Nd is trivalent, with its 4f electrons held in the core, so their levels are left out of the gap.", "check_against_measurements": "This method missed its check: for six elements, differences between mean shifts were 0.32 V off, where 0.25 was allowed and predicting no change gives 0.44. That supports a large change's direction, and not its size. The other quantities are unchecked. No measured shift was compared for Nd. Measured with Sc alone, in other stacks: −0.05 V for a whole film of its oxide, with fixed charge taken out (Adachi et al., ECS Transactions 11(4), 157, 2007).", "limits": "There is no silicon channel, gate metal or fixed charge, and the layer was put at the interface by hand. The potentials have no explicit long-range electrostatics. PET-MAD's energies favour large dipoles more than r²SCAN's do, so it probably exaggerates differences between layers. The slab's free faces can set its gap. The melt's height is fixed by an assumed volume for each oxide, which the added thickness mostly repeats.", "note": "This is one small glass. Its step scatters from glass to glass by 0.6 to 1.2 V, depending on the layer, so only the mean of many is a prediction. A state's shares are as our DFT code divides it among the atoms, and another division would give other shares.", "caution": "Some of these results are doubtful; see the notes after them.", "zero_of_the_shifts": "The blank only adds HfO₂ to HfO₂, which should shift nothing, yet its vacuum step lies 0.26 ± 0.05 V from that of the stack with no layer, for an unknown cause. So the zero of these shifts is unsure by about that much, and those from the blank were mostly more negative than the measured ones.", "threshold_shift_of_all_cells_V": {"mean": -0.433, "standard_error": 0.063, "cells": 128, "mean_from_the_stack_with_no_layer": -0.168}, "r2SCAN": {"vacuum_step_hafnia_less_silica_eV": -1.075, "slab_gap_eV": 4.025, "highest_filled_state_shares": {"O": 0.94, "Si": 0.0, "Hf": 0.04, "Sc": 0.01, "Nd": 0.01}, "lowest_empty_state_shares": {"O": 0.47, "Si": 0.05, "Hf": 0.04, "Sc": 0.08, "Nd": 0.36}, "threshold_shift_V": 0.048, "largest_force_left_eV_per_angstrom": 0.224, "dopants": {"Nd": {"effective_coordination_number": 5.03, "oxygen_bond_angstrom": 2.359, "share_of_its_oxygens_on_Si": 0.26, "share_of_its_oxygens_on_Hf": 0.68}, "Sc": {"effective_coordination_number": 4.83, "oxygen_bond_angstrom": 2.055, "share_of_its_oxygens_on_Si": 0.43, "share_of_its_oxygens_on_Hf": 0.57}}, "Si_O_Si_bridges": 43, "oxygens_on_one_Si": 10, "O_O_bonds": 0}, "structure_from_the_learned_potentials": {"cell_angstrom": [10.5, 10.5, 29.0], "elements": "O Si O Si O O O O O O Si O Si O O O O Si O Si O O O Si O O Si O O O O Si Si Si O O Si O Si O O O O O O O Si Si Si O Si O Si Si O Si O O O O Si O Si Si O O O O O O Si O O Hf O O O O O O O Hf O O Hf O O Hf Hf Hf Hf O O O O O Hf O O O O O Hf O Hf Hf Hf O Hf O Hf Hf O O O Hf O Hf Hf O O O O Hf O O O O O O Hf O O Hf O O Hf O O Hf Hf O O O O Sc O O Sc Sc O O O Nd O O O Nd Nd Sc O O O Nd", "tags": "10001100010110110101101110011001111100011100111000100111100001000000010011211212221112221112221121211221212112211211211221221222211222112112221111111111111111111111", "positions_angstrom": [[1.858, 2.77, 10.432], [8.499, 0.38, 6.443], [6.005, 5.307, 8.036], [9.253, 5.872, 6.978], [8.943, 10.497, 11.568], [4.863, 10.144, 11.262], [2.183, 1.842, 8.224], [8.112, 10.235, 7.886], [0.698, 2.908, 6.304], [6.056, 9.013, 9.319], [9.8, 2.844, 7.151], [10.333, 5.819, 10.669], [1.042, 1.762, 9.384], [5.594, 0.103, 7.417], [4.361, 2.177, 11.227], [7.047, 9.635, 13.306], [1.512, 9.627, 7.892], [10.144, 5.015, 12.128], [10.091, 1.973, 8.487], [9.3, 6.887, 9.909], [4.233, 4.06, 9.546], [7.318, 10.379, 5.431], [6.458, 1.049, 9.715], [5.544, 1.108, 11.075], [8.882, 10.009, 16.867], [7.854, 5.862, 6.146], [1.434, 7.113, 6.129], [1.7, 7.704, 14.369], [3.186, 8.652, 9.735], [1.994, 0.681, 5.863], [9.397, 4.352, 7.517], [1.75, 9.238, 13.708], [10.324, 9.76, 11.076], [3.367, 3.437, 10.797], [8.694, 0.999, 13.983], [5.952, 3.031, 18.808], [5.011, 2.874, 6.228], [5.503, 6.865, 5.928], [4.252, 7.87, 5.936], [7.855, 6.42, 10.539], [3.295, 9.476, 13.433], [0.657, 0.413, 10.25], [9.069, 6.907, 8.242], [4.816, 9.271, 5.22], [9.866, 8.399, 10.29], [4.925, 7.47, 11.203], [7.345, 4.995, 11.206], [2.5, 8.381, 8.284], [2.096, 2.129, 6.619], [8.59, 2.023, 6.421], [4.763, 8.778, 10.33], [5.71, 4.23, 5.647], [5.738, 3.947, 8.912], [0.298, 6.811, 14.682], [6.913, 3.923, 10.022], [7.851, 0.407, 12.711], [3.28, 4.565, 11.926], [1.685, 7.072, 7.748], [0.053, 6.23, 6.01], [9.991, 10.393, 6.137], [1.025, 9.971, 6.362], [6.684, 1.455, 12.228], [6.66, 10.376, 8.599], [6.28, 5.552, 6.434], [3.852, 8.416, 7.403], [5.303, 1.534, 5.346], [3.381, 3.003, 6.194], [5.571, 2.79, 7.773], [1.128, 8.597, 5.534], [0.968, 5.859, 15.826], [5.718, 0.02, 5.794], [2.946, 6.941, 5.443], [3.234, 2.733, 18.176], [5.127, 9.294, 14.331], [6.326, 9.284, 21.96], [9.604, 5.109, 18.194], [8.327, 2.515, 19.496], [6.324, 4.037, 21.961], [8.184, 0.048, 19.997], [8.077, 3.711, 23.772], [8.076, 8.962, 23.773], [4.574, 5.152, 22.255], [4.543, 0.477, 20.095], [1.114, 0.08, 20.054], [10.078, 1.528, 19.665], [9.825, 9.285, 21.957], [1.083, 1.269, 23.72], [8.075, 10.4, 22.247], [7.876, 4.016, 18.225], [2.691, 1.349, 19.588], [7.962, 9.176, 18.436], [9.828, 1.311, 21.766], [4.577, 1.269, 23.719], [2.822, 4.038, 21.962], [0.468, 3.736, 12.618], [1.114, 2.757, 19.84], [4.577, 10.399, 22.248], [7.18, 5.407, 15.19], [1.073, 3.709, 23.78], [10.279, 6.139, 13.311], [6.363, 7.911, 17.925], [6.326, 6.561, 21.77], [2.825, 7.815, 23.352], [7.928, 5.3, 20.119], [2.825, 2.562, 23.347], [4.564, 4.278, 17.833], [9.826, 2.565, 23.348], [2.716, 5.341, 18.036], [6.062, 6.761, 15.939], [1.071, 8.962, 23.774], [1.075, 5.15, 22.254], [9.636, 6.548, 19.623], [6.374, 5.428, 17.923], [2.828, 1.315, 21.76], [9.756, 7.931, 15.179], [2.868, 6.604, 19.618], [4.571, 3.709, 23.776], [6.266, 6.667, 19.634], [4.518, 9.217, 18.103], [9.828, 4.034, 21.961], [8.068, 1.272, 23.717], [1.032, 5.896, 20.119], [1.082, 6.522, 23.724], [1.074, 10.401, 22.247], [9.894, 8.187, 18.495], [2.83, 6.565, 21.767], [2.824, 9.29, 21.965], [9.825, 6.561, 21.77], [8.077, 6.521, 23.725], [0.202, 1.378, 17.791], [6.464, 1.333, 19.643], [6.324, 1.312, 21.761], [4.577, 8.959, 23.773], [6.326, 7.813, 23.352], [6.772, 8.618, 15.531], [3.085, 0.189, 17.829], [9.826, 7.817, 23.349], [4.538, 5.348, 19.987], [4.214, 8.503, 16.242], [6.323, 2.564, 23.345], [8.077, 5.151, 22.252], [4.576, 6.518, 23.729], [6.229, 10.452, 18.2], [5.009, 3.172, 16.2], [1.942, 2.524, 15.599], [8.453, 9.42, 15.038], [8.612, 4.413, 12.052], [1.126, 10.264, 14.81], [3.673, 1.674, 16.265], [2.78, 6.848, 16.362], [4.366, 5.718, 16.313], [4.537, 7.946, 19.71], [0.754, 9.395, 12.383], [0.539, 1.986, 13.962], [6.169, 5.018, 12.287], [4.894, 0.563, 15.171], [5.009, 7.159, 14.148], [0.99, 3.794, 17.451], [0.75, 9.689, 17.227], [4.55, 6.079, 12.471], [8.253, 3.162, 16.515], [2.49, 7.958, 18.108], [7.918, 7.79, 19.956], [6.872, 3.3, 14.745]]}, "structure_after_r2SCAN": {"cell_angstrom": [10.5, 10.5, 29.0], "elements": "O Si O Si O O O O O O Si O Si O O O O Si O Si O O O Si O O Si O O O O Si Si Si O O Si O Si O O O O O O O Si Si Si O Si O Si Si O Si O O O O Si O Si Si O O O O O O Si O O Hf O O O O O O O Hf O O Hf O O Hf Hf Hf Hf O O O O O Hf O O O O O Hf O Hf Hf Hf O Hf O Hf Hf O O O Hf O Hf Hf O O O O Hf O O O O O O Hf O O Hf O O Hf O O Hf Hf O O O O Sc O O Sc Sc O O O Nd O O O Nd Nd Sc O O O Nd", "tags": "10001100010110110101101110011001111100011100111000100111100001000000010011211212221112221112221121211221212112211211211221221222211222112112221111111111111111111111", "positions_angstrom": [[1.81, 2.684, 10.46], [8.499, 0.38, 6.443], [6.005, 5.307, 8.036], [9.253, 5.872, 6.978], [8.767, 10.46, 11.359], [4.928, 10.025, 11.264], [2.183, 1.842, 8.224], [8.112, 10.235, 7.886], [0.698, 2.908, 6.304], [6.08, 8.992, 9.267], [9.8, 2.844, 7.151], [10.32, 5.774, 10.571], [1.018, 1.724, 9.356], [5.594, 0.103, 7.417], [4.27, 2.033, 11.197], [6.909, 9.628, 13.235], [1.512, 9.627, 7.892], [10.054, 5.032, 12.048], [10.091, 1.973, 8.487], [9.266, 6.844, 9.889], [4.24, 4.018, 9.589], [7.318, 10.379, 5.431], [6.42, 1.039, 9.706], [5.503, 1.026, 11.052], [8.547, 10.019, 16.879], [7.854, 5.862, 6.146], [1.434, 7.113, 6.129], [1.4, 7.672, 14.2], [3.182, 8.688, 9.722], [1.994, 0.681, 5.863], [9.397, 4.352, 7.517], [1.71, 9.177, 13.543], [10.2, 9.746, 10.997], [3.337, 3.336, 10.788], [8.73, 0.848, 13.802], [5.31, 2.649, 18.306], [5.011, 2.874, 6.228], [5.503, 6.865, 5.928], [4.252, 7.87, 5.936], [7.834, 6.359, 10.534], [3.194, 9.046, 13.009], [0.584, 0.387, 10.208], [9.069, 6.907, 8.242], [4.816, 9.271, 5.22], [9.827, 8.352, 10.269], [4.958, 7.297, 10.931], [7.339, 4.904, 11.151], [2.5, 8.381, 8.284], [2.096, 2.129, 6.619], [8.59, 2.023, 6.421], [4.783, 8.71, 10.254], [5.71, 4.23, 5.647], [5.738, 3.947, 8.912], [-0.071, 6.882, 14.469], [6.947, 3.854, 9.948], [7.776, 0.334, 12.598], [3.254, 4.396, 11.967], [1.685, 7.072, 7.748], [0.053, 6.23, 6.01], [9.991, 10.393, 6.137], [1.025, 9.971, 6.362], [6.622, 1.454, 12.208], [6.66, 10.376, 8.599], [6.28, 5.552, 6.434], [3.852, 8.416, 7.403], [5.303, 1.534, 5.346], [3.381, 3.003, 6.194], [5.571, 2.79, 7.773], [1.128, 8.597, 5.534], [0.463, 5.824, 15.554], [5.718, 0.02, 5.794], [2.946, 6.941, 5.443], [2.592, 2.441, 17.75], [4.928, 9.12, 14.124], [5.673, 8.856, 21.46], [8.985, 4.636, 17.685], [7.706, 2.076, 18.939], [5.67, 3.609, 21.461], [7.527, -0.36, 19.581], [7.423, 3.283, 23.272], [7.422, 8.534, 23.272], [3.92, 4.723, 21.754], [3.883, 0.022, 19.55], [0.437, -0.4, 19.557], [9.432, 1.076, 19.146], [9.171, 8.857, 21.456], [0.429, 0.841, 23.219], [7.421, 9.972, 21.746], [7.24, 3.595, 17.695], [1.946, 1.024, 19.05], [7.395, 8.778, 18.036], [9.174, 0.882, 21.265], [3.923, 0.841, 23.219], [2.169, 3.61, 21.462], [0.507, 3.913, 12.618], [0.385, 2.37, 19.55], [3.923, 9.971, 21.747], [6.83, 5.127, 15.001], [0.42, 3.281, 23.279], [9.862, 6.303, 13.082], [5.744, 7.543, 17.609], [5.672, 6.133, 21.27], [2.171, 7.387, 22.851], [7.307, 4.875, 19.63], [2.171, 2.134, 22.846], [3.982, 3.914, 17.285], [9.172, 2.136, 22.847], [2.23, 5.073, 17.496], [5.7, 6.498, 15.676], [0.417, 8.534, 23.273], [0.422, 4.722, 21.754], [9.017, 6.097, 19.116], [5.773, 5.055, 17.498], [2.174, 0.887, 21.259], [9.576, 8.152, 15.008], [2.291, 6.239, 19.162], [3.917, 3.281, 23.275], [5.66, 6.254, 19.21], [3.955, 8.922, 17.82], [9.175, 3.606, 21.46], [7.414, 0.844, 23.216], [0.426, 5.467, 19.566], [0.428, 6.094, 23.223], [0.42, 9.973, 21.746], [9.271, 7.708, 17.967], [2.176, 6.137, 21.267], [2.17, 8.861, 21.464], [9.171, 6.133, 21.269], [7.423, 6.093, 23.225], [0.14, 1.089, 17.477], [5.828, 0.963, 19.152], [5.67, 0.884, 21.26], [3.923, 8.531, 23.272], [5.672, 7.385, 22.851], [6.576, 8.442, 15.457], [2.518, -0.154, 17.357], [9.172, 7.389, 22.848], [3.907, 4.959, 19.538], [3.848, 8.258, 15.869], [5.67, 2.136, 22.844], [7.424, 4.723, 21.752], [3.922, 6.09, 23.229], [5.681, 10.086, 17.726], [4.272, 2.847, 15.658], [1.34, 2.513, 15.199], [8.121, 9.514, 15.011], [8.614, 4.256, 11.903], [1.451, 10.334, 14.659], [2.911, 1.259, 15.781], [2.397, 6.606, 15.938], [3.956, 5.459, 15.774], [3.941, 7.557, 19.358], [0.564, 9.532, 12.375], [0.405, 1.841, 13.397], [6.118, 4.86, 12.182], [4.43, 0.368, 14.774], [4.954, 7.026, 13.834], [0.486, 3.552, 17.092], [0.327, 9.3, 16.958], [4.493, 5.979, 12.246], [7.411, 2.598, 16.057], [1.987, 7.678, 17.694], [7.346, 7.386, 19.537], [6.153, 3.108, 14.333]]}, "notes_on_the_results": {"known_limit": "Where our DFT code holds a lanthanide's 4f shell in the core, it uses pslibrary's PAW files with an added f projector. That projector was set by agreement with VASP, so a repeat in VASP isn't wholly independent. "}, "run_times": ["melt and quench of 2 cells with the learned potential PET-MAD, 64 runs (164 atoms): 2,202 to 6,378 s each on 4 vCPUs (AMD EPYC, Intel Xeon).", "r²SCAN relaxation in our DFT code, 128 runs (164 atoms): 132 to 704 s each on 16 vCPUs (AMD EPYC, Intel Xeon).", "HSE06 single point in our DFT code, 4 runs (164 atoms): 435 to 778 s each on 16 vCPUs (AMD EPYC)."]}